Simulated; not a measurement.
{"material": "amorphous SiO₂/largely crystalline HfO₂ with an oxide layer of 75% Zr and 25% Y", "family": "dipole layers between amorphous silica and largely crystalline hafnia", "design": {"dopant": "Y", "codopant": "Zr", "share": 75}, "added_cations_1e14_per_cm2": {"Y": 1.81, "Zr": 5.44}, "method": "Learned potentials made this structure. NEP89 quenched the two films, and PET-MAD relaxed them, and then, with every mass set to 25 u, melted the middle of the stack at 5000 K, held it at 3200 K for 4.5 ps, cooled it to 1400 K in 9 ps and then to 100 K, and relaxed it. r²SCAN at 500 eV (PAW, Γ point, dipole correction) then relaxed it for up to 12 steps, towards 0.12 eV/Å. Atoms tagged 0 stayed where the potentials put them, and those tagged 2 moved as one body. The undoped stacks' and crystalline oxides' values were calculated beforehand in the DFT code, with the same PAW files. A threshold shift is the vacuum step of a blank, which is the same stack with a layer of HfO₂, less this stack's.", "check_against_measurements": "This method missed its check: for six elements, differences between mean shifts were 0.32 V off, where 0.25 was allowed and predicting no change gives 0.44. That supports a large change's direction, and not its size. The other quantities are unchecked. Measured with Y alone, in other stacks: −0.14 V for 0.1 nm of its oxide, and −0.22 V for 0.7 nm (Zheng et al., IEEE Transactions on Electron Devices, 2022). No measured shift was compared for Zr.", "limits": "There is no silicon channel, gate metal or fixed charge, and the layer was put at the interface by hand. The potentials have no explicit long-range electrostatics. PET-MAD's energies favour large dipoles more than r²SCAN's do, so it probably exaggerates differences between layers. The slab's free faces can set its gap. The melt's height is fixed by an assumed volume for each oxide, which the added thickness mostly repeats.", "note": "This is one small glass. Its step scatters from glass to glass by 0.6 to 1.2 V, depending on the layer, so only the mean of many is a prediction. A state's shares are as the DFT code divides it among the atoms, and another division would give other shares.", "zero_of_the_shifts": "The blank only adds HfO₂ to HfO₂, which should shift nothing, yet its vacuum step lies 0.26 ± 0.05 V from that of the stack with no layer, for an unknown cause. So the zero of these shifts is unsure by about that much, and those from the blank were mostly more negative than the measured ones. This layer's mean shift is negative from the blank and positive from the stack with no layer, so the calculation doesn't show which way it moves a threshold.", "threshold_shift_of_all_cells_V": {"mean": -0.12, "standard_error": 0.061, "cells": 127, "mean_from_the_stack_with_no_layer": 0.141}, "r2SCAN": {"vacuum_step_hafnia_less_silica_eV": -1.311, "slab_gap_eV": 4.174, "highest_filled_state_shares": {"Si": 0.02, "O": 0.96, "Hf": 0.0, "Y": 0.0, "Zr": 0.01}, "lowest_empty_state_shares": {"Si": 0.0, "O": 0.41, "Hf": 0.53, "Y": 0.0, "Zr": 0.05}, "threshold_shift_V": 0.914, "largest_force_left_eV_per_angstrom": 0.071, "dopants": {"Y": {"effective_coordination_number": 6.64, "oxygen_bond_angstrom": 2.353, "share_of_its_oxygens_on_Si": 0.58, "share_of_its_oxygens_on_Hf": 0.42}, "Zr": {"effective_coordination_number": 5.28, "oxygen_bond_angstrom": 2.095, "share_of_its_oxygens_on_Si": 0.46, "share_of_its_oxygens_on_Hf": 0.57}}, "Si_O_Si_bridges": 40, "oxygens_on_one_Si": 16, "O_O_bonds": 0}, "structure_from_the_learned_potentials": {"cell_angstrom": [10.5, 10.5, 30.0], "elements": "Si O O Si Si Si Si O O Si Si O Si O O O O O O Si O O Si O O O O Si O Si O Si O O O O O O Si O O O Si O Si O Si Si O Si O Si Si O O Si O O O O O O O Si O Si O O O O O O O O O O Hf O O O O O O Hf Hf O Hf Hf Hf Hf O Hf O O Hf Hf Hf O O O O O O Hf Hf O O O O O O O Hf O O Hf O O O O O Hf O Hf O O O O O O O Hf O Hf O Hf Hf O O O Hf O Hf Hf O Y O O Zr Zr O O Zr O O O O Zr O Y Zr O O O Zr O O", "tags": "11100111110010101000110110011010100010101011100001110010100110110111010111121121121111111211121121112122112111212211122121112212122112112111221111111111111111111111111", "positions_angstrom": [[10.456, 3.725, 12.872], [5.113, 4.548, 10.485], [3.363, 7.976, 10.371], [3.596, 3.694, 6.563], [5.059, 10.08, 8.383], [4.978, 4.997, 12.047], [0.551, 6.045, 15.882], [10.42, 9.656, 12.002], [9.555, 2.416, 12.497], [2.891, 6.658, 11.164], [6.963, 6.134, 8.151], [6.933, 4.547, 8.441], [9.289, 10.013, 10.909], [4.485, 0.013, 5.173], [4.181, 6.387, 12.138], [4.47, 0.942, 7.687], [2.352, 1.707, 13.006], [0.477, 1.61, 7.83], [4.698, 9.013, 7.236], [1.615, 8.083, 7.022], [4.763, 1.579, 12.796], [10.468, 5.931, 9.281], [4.222, 6.594, 6.516], [1.551, 6.981, 12.005], [3.755, 8.816, 16.077], [10.227, 4.294, 7.172], [6.672, 10.283, 8.55], [4.345, 9.084, 11.047], [0.46, 3.279, 14.41], [5.058, 1.201, 6.17], [7.27, 2.943, 10.894], [3.952, 9.093, 5.772], [10.053, 0.135, 9.653], [4.401, 7.62, 5.236], [2.312, 8.982, 5.813], [0.42, 6.954, 6.95], [0.837, 4.134, 11.552], [8.428, 6.353, 7.448], [3.724, 4.075, 9.703], [5.656, 6.439, 7.259], [3.737, 9.545, 12.466], [4.059, 3.789, 8.111], [3.314, 5.516, 15.431], [3.348, 2.702, 10.56], [7.796, 3.452, 9.403], [4.502, 2.638, 5.719], [7.608, 0.792, 7.651], [0.862, 3.185, 7.647], [8.03, 2.126, 8.522], [7.184, 7.848, 10.789], [0.438, 7.644, 16.22], [0.282, 4.506, 10.046], [9.959, 5.845, 7.689], [2.048, 3.235, 6.547], [8.493, 8.708, 10.426], [10.395, 0.1, 8.084], [6.805, 7.026, 9.461], [1.39, 3.783, 9.074], [3.802, 5.15, 5.915], [4.366, 10.142, 9.823], [2.221, 0.881, 15.787], [8.996, 0.065, 7.222], [1.703, 9.344, 14.425], [3.529, 2.441, 12.155], [0.916, 9.347, 7.823], [8.015, 2.025, 12.028], [9.307, 3.854, 9.852], [5.896, 8.692, 11.248], [6.688, 1.162, 6.335], [2.798, 5.398, 10.127], [2.917, 7.122, 7.431], [7.567, 6.89, 11.995], [0.077, 2.241, 17.302], [0.82, 0.795, 20.311], [8.304, 0.097, 15.66], [6.806, 0.3, 24.827], [7.876, 5.555, 16.699], [3.481, 3.864, 15.447], [8.736, 6.076, 23.187], [9.235, 7.565, 21.006], [8.668, 4.314, 18.062], [10.0, 4.036, 22.446], [3.707, 5.277, 19.928], [7.208, 2.969, 18.673], [6.941, 10.326, 20.049], [8.731, 7.263, 17.676], [10.442, 7.715, 18.816], [5.37, 6.599, 20.264], [0.209, 2.398, 21.492], [5.334, 5.876, 23.696], [0.888, 4.895, 17.01], [5.617, 2.43, 21.956], [0.038, 5.83, 19.642], [3.646, 9.468, 23.655], [3.817, 1.325, 18.957], [10.388, 6.014, 21.838], [7.672, 7.654, 22.481], [4.01, 2.515, 20.631], [1.87, 7.846, 18.144], [7.202, 2.412, 16.568], [6.718, 4.878, 24.671], [5.918, 5.508, 17.171], [0.438, 7.577, 22.951], [5.566, 9.919, 23.636], [9.966, 0.737, 18.796], [8.972, 10.012, 20.185], [7.48, 2.743, 22.737], [6.58, 8.366, 20.719], [1.352, 3.63, 20.26], [6.323, 6.106, 21.976], [2.058, 2.54, 22.572], [1.089, 8.498, 20.371], [2.81, 0.611, 22.399], [6.132, 7.947, 23.807], [6.659, 1.935, 20.286], [6.443, 0.473, 16.721], [3.759, 7.631, 21.281], [6.451, 0.332, 22.02], [4.692, 4.163, 22.674], [9.552, 5.704, 15.441], [3.579, 6.608, 24.199], [2.923, 4.148, 21.494], [7.208, 7.074, 15.383], [0.129, 4.015, 18.685], [8.614, 9.334, 23.098], [9.958, 0.868, 22.542], [2.652, 10.31, 18.237], [8.971, 2.464, 24.776], [9.289, 7.987, 14.078], [1.907, 5.702, 22.164], [4.526, 1.354, 23.223], [1.892, 9.28, 16.542], [5.435, 0.082, 18.61], [8.248, 0.992, 23.657], [5.237, 2.616, 18.055], [10.26, 9.368, 21.794], [8.372, 4.119, 23.872], [6.131, 4.692, 19.503], [3.562, 10.45, 20.663], [9.438, 2.628, 19.792], [2.529, 7.735, 22.954], [1.525, 9.666, 22.703], [4.36, 4.474, 18.196], [3.023, 8.703, 19.567], [5.047, 0.915, 15.338], [5.645, 3.105, 14.42], [4.543, 6.344, 14.85], [1.821, 5.923, 14.844], [8.656, 8.59, 15.963], [0.588, 8.294, 13.179], [8.164, 0.522, 11.486], [6.656, 8.962, 16.769], [3.482, 0.285, 14.0], [7.898, 0.854, 18.391], [7.562, 4.337, 15.073], [7.34, 2.073, 13.503], [9.484, 4.994, 12.952], [1.778, 2.738, 16.091], [6.271, 4.832, 12.974], [8.835, 2.278, 15.132], [5.175, 7.456, 16.51], [3.42, 5.886, 17.026], [4.677, 7.698, 18.692], [3.935, 3.925, 12.782], [7.97, 5.993, 13.672], [10.32, 9.614, 17.631], [2.756, 2.929, 17.969]]}, "structure_after_r2SCAN": {"cell_angstrom": [10.5, 10.5, 30.0], "elements": "Si O O Si Si Si Si O O Si Si O Si O O O O O O Si O O Si O O O O Si O Si O Si O O O O O O Si O O O Si O Si O Si Si O Si O Si Si O O Si O O O O O O O Si O Si O O O O O O O O O O Hf O O O O O O Hf Hf O Hf Hf Hf Hf O Hf O O Hf Hf Hf O O O O O O Hf Hf O O O O O O O Hf O O Hf O O O O O Hf O Hf O O O O O O O Hf O Hf O Hf Hf O O O Hf O Hf Hf O Y O O Zr Zr O O Zr O O O O Zr O Y Zr O O O Zr O O", "tags": "11100111110010101000110110011010100010101011100001110010100110110111010111121121121111111211121121112122112111212211122121112212122112112111221111111111111111111111111", "positions_angstrom": [[10.37, 3.816, 12.861], [5.043, 4.576, 10.479], [3.325, 8.016, 10.328], [3.596, 3.694, 6.563], [5.059, 10.08, 8.383], [4.884, 5.034, 12.032], [0.46, 5.952, 15.715], [10.335, 9.607, 12.045], [9.318, 2.607, 12.549], [2.837, 6.708, 11.125], [6.963, 6.134, 8.151], [6.933, 4.547, 8.441], [9.28, 10.007, 10.901], [4.485, 0.013, 5.173], [4.128, 6.446, 12.096], [4.47, 0.942, 7.687], [2.192, 1.773, 12.945], [0.477, 1.61, 7.83], [4.698, 9.013, 7.236], [1.615, 8.083, 7.022], [4.607, 1.64, 12.754], [10.446, 5.919, 9.286], [4.222, 6.594, 6.516], [1.499, 7.012, 11.976], [3.527, 8.682, 15.973], [10.227, 4.294, 7.172], [6.672, 10.283, 8.55], [4.338, 9.084, 11.028], [0.318, 3.261, 14.375], [5.058, 1.201, 6.17], [7.163, 2.949, 10.843], [3.952, 9.093, 5.772], [10.084, 0.111, 9.66], [4.401, 7.62, 5.236], [2.312, 8.982, 5.813], [0.42, 6.954, 6.95], [0.795, 4.078, 11.536], [8.428, 6.353, 7.448], [3.667, 4.109, 9.679], [5.656, 6.439, 7.259], [3.733, 9.548, 12.44], [4.059, 3.789, 8.111], [3.185, 5.358, 15.309], [3.274, 2.743, 10.527], [7.769, 3.449, 9.389], [4.502, 2.638, 5.719], [7.608, 0.792, 7.651], [0.862, 3.185, 7.647], [8.03, 2.126, 8.522], [7.155, 7.849, 10.738], [0.523, 7.587, 15.61], [0.256, 4.49, 10.036], [9.959, 5.845, 7.689], [2.048, 3.235, 6.547], [8.459, 8.722, 10.41], [10.395, 0.1, 8.084], [6.746, 7.102, 9.386], [1.39, 3.783, 9.074], [3.802, 5.15, 5.915], [4.388, 10.161, 9.829], [2.029, 0.833, 15.72], [8.996, 0.065, 7.222], [1.593, 9.436, 14.226], [3.387, 2.514, 12.122], [0.916, 9.347, 7.823], [7.872, 2.032, 11.984], [9.273, 3.842, 9.873], [5.881, 8.67, 11.27], [6.688, 1.162, 6.335], [2.741, 5.439, 10.1], [2.917, 7.122, 7.431], [7.527, 6.755, 11.825], [-0.156, 2.193, 17.131], [0.582, 0.732, 20.074], [8.058, 0.092, 15.54], [6.546, 0.17, 24.661], [7.686, 5.481, 16.546], [3.444, 3.723, 15.477], [8.476, 5.946, 23.021], [8.972, 7.441, 20.882], [8.431, 4.29, 17.971], [9.74, 3.906, 22.28], [3.476, 5.113, 19.757], [6.995, 2.905, 18.561], [6.737, 10.207, 19.873], [8.569, 7.225, 17.495], [9.991, 7.785, 18.86], [5.088, 6.494, 20.106], [-0.048, 2.279, 21.304], [5.074, 5.747, 23.531], [0.732, 4.853, 16.921], [5.358, 2.3, 21.791], [-0.273, 5.794, 19.518], [3.387, 9.338, 23.489], [3.573, 1.169, 18.825], [10.14, 5.867, 21.682], [7.413, 7.525, 22.315], [3.748, 2.347, 20.498], [1.393, 7.779, 17.989], [7.003, 2.393, 16.45], [6.459, 4.748, 24.505], [5.726, 5.349, 17.004], [0.179, 7.447, 22.785], [5.306, 9.789, 23.471], [9.755, 0.677, 18.545], [8.872, 9.685, 19.832], [7.22, 2.613, 22.571], [6.364, 8.247, 20.543], [1.067, 3.573, 20.12], [6.051, 5.989, 21.804], [1.798, 2.41, 22.406], [0.879, 8.355, 20.323], [2.551, 0.481, 22.234], [5.872, 7.817, 23.641], [6.464, 1.811, 20.152], [6.233, 0.443, 16.604], [3.505, 7.478, 21.11], [6.192, 0.202, 21.854], [4.432, 4.033, 22.508], [9.412, 5.716, 15.411], [3.32, 6.478, 24.033], [2.669, 4.024, 21.327], [6.999, 6.979, 15.266], [-0.133, 4.021, 18.553], [8.355, 9.204, 22.932], [9.699, 0.738, 22.376], [2.428, 10.158, 18.083], [8.711, 2.334, 24.61], [8.99, 8.006, 13.967], [1.647, 5.572, 21.998], [4.267, 1.224, 23.057], [1.66, 9.212, 16.336], [5.232, -0.06, 18.527], [7.988, 0.862, 23.492], [5.034, 2.439, 17.938], [10.014, 9.232, 21.687], [8.113, 3.989, 23.706], [5.886, 4.554, 19.35], [3.261, 10.282, 20.499], [9.182, 2.522, 19.611], [2.27, 7.605, 22.789], [1.265, 9.536, 22.537], [4.143, 4.319, 18.006], [2.691, 8.537, 19.358], [4.84, 0.882, 15.259], [5.54, 3.08, 14.377], [4.379, 6.226, 14.723], [1.694, 5.58, 14.678], [8.382, 8.595, 15.817], [0.446, 8.188, 13.214], [8.181, 0.568, 11.426], [6.422, 8.914, 16.613], [3.314, 0.309, 13.891], [7.689, 0.752, 18.261], [7.55, 4.258, 14.917], [7.149, 1.955, 13.428], [9.606, 5.222, 12.93], [1.602, 2.68, 15.998], [6.174, 4.83, 12.953], [8.695, 2.244, 15.007], [4.95, 7.359, 16.368], [3.224, 5.816, 16.888], [4.411, 7.574, 18.527], [3.796, 3.993, 12.764], [7.9, 6.0, 13.565], [10.061, 9.546, 17.323], [2.543, 2.806, 17.887]]}, "run_times": ["melt and quench of 2 cells with the learned potential PET-MAD, 64 runs (167 atoms): 2,131 to 6,857 s each on 4 vCPUs (AMD EPYC, Intel Xeon).", "r²SCAN relaxation, 127 runs (167 atoms): 118 to 1,053 s each on 16 vCPUs (AMD EPYC, Intel Xeon).", "HSE06 single point, 4 runs (167 atoms): 379 to 1,100 s each on 16 vCPUs (AMD EPYC)."]}